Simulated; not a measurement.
{"formula": "Ba2PdAg3In4", "space_group": "P-4m2", "property": "orbital make-up of the electronic states", "method": {"name": "r²SCAN, with Löwdin's projections of the states", "program": "our DFT code", "known_error": "In our tests on 61 crystals, our DFT code and VASP agreed within 0.05 eV on a centre and 1 point on a share nine times in ten, but another choice of orbitals often changes a share by 10 to 60% of itself, and typically moves a centre by 0.1 eV, or by 0.3 for an early metal's d and 0.7 for a metal's p."}, "notes": ["Our DFT code projects the states on free atoms' orbitals, made orthogonal by Löwdin's method, and our own script averages over energy, so counts and shares are approximate.", "A shell's centre is the mean energy of the middle 80% of its filled states, over all its element's atoms, and its marks are the means around their 10% and 90% points. Its count includes its share of the bonds, so a formally empty shell has one too.", "Energies are from the Fermi level, and states are counted down to −12 eV, or −17 for Ba 5p, In 5s and In 5p. A shell may have gaps between its marks, so its centre is a mean and needn't be a level. Weight in a distant band can pull a mark far out, and the centre too.", "Densities of states are of both spins, and are converged to about 5%, except beside narrow peaks and in dips. Those at the Fermi level are averaged over about 0.1 eV, so beside a steep edge they take in its tail.", "The rest of the states lies in shells that aren't named, such as most elements' outer s, or in no orbital, as between the atoms. Most metals' empty p shells aren't projected on, so their neighbours' counts and shares take in part of that weight.", "The empty d shell of Ba is projected on for the shares, and not for the counts.", "The d shell of Ba is wide enough to take in part of the neighbours' states, so its weight at the Fermi level can be too high.", "These states are calculated without spin–orbit coupling, which would split Ba 5p and In 5p."], "structure": {"cell": {"a": 4.85, "c": 11.283}, "sites": [["Ba", "2g", 0, 0.5, 0.2407], ["Pd", "1a", 0, 0, 0], ["Ag", "1b", 0.5, 0.5, 0], ["Ag", "2g", 0, 0.5, 0.6374], ["In", "1c", 0.5, 0.5, 0.5], ["In", "1d", 0, 0, 0.5], ["In", "2g", 0, 0.5, 0.8888]], "relaxed_in": "r²SCAN", "starting_structure": "a calculated one from the Alexandria database"}, "values": {"filled_shells": {"Ba 5p": {"electrons_per_atom": 6.0, "centre_eV": -13.82, "lower_mark_eV": -13.9, "upper_mark_eV": -13.6}, "Pd 4d": {"electrons_per_atom": 9.4, "centre_eV": -2.79, "lower_mark_eV": -3.6, "upper_mark_eV": -1.9}, "Ag 4d": {"electrons_per_atom": 9.8, "centre_eV": -5.03, "lower_mark_eV": -5.7, "upper_mark_eV": -4.4}, "In 5s": {"electrons_per_atom": 1.4, "centre_eV": -5.36, "lower_mark_eV": -7.3, "upper_mark_eV": -1.5}, "In 5p": {"electrons_per_atom": 2.4, "centre_eV": -2.15, "lower_mark_eV": -5.9, "upper_mark_eV": -0.2}}, "states_at_the_fermi_level_per_eV_per_atom": 0.57, "mean_states_per_eV_per_atom_in_ranges_from_the_fermi_level": {"−1.5 to 0 eV": 0.47, "−0.3 to 0 eV": 0.58, "0 to 0.3 eV": 0.52, "0 to 1.5 eV": 0.47}, "shares_at_the_fermi_level_percent": {"In 5p": 57, "Ba 5d": 23, "In 5s": 4, "Pd 4d": 4, "Ag 4d": 4, "the rest": 9}, "states_at_the_fermi_level_per_eV_per_atom_of_its_element": {"Ba 5d": 0.65, "Pd 4d": 0.21, "Ag 4d": 0.068, "In 5s": 0.063, "In 5p": 0.82}}, "ground_state": {"method": "r²SCAN", "program": "our DFT code", "energy_above_hull_meV_per_atom": 42, "magnetic_order": "none"}, "notes_on_the_results": {"notes": ["Within 1.5 eV of the Fermi level the density of states, per eV and atom and averaged over about 0.1 eV, is highest (0.61) at −0.05 eV. Within 1.5 eV of the Fermi level it is lowest (0.28) at −1.45 eV."]}, "run_times": {"this_property": ["Our DFT code, r²SCAN single point with density of states, 2 runs (10 atoms, 256 k-points, 1,176-point k-mesh for the density of states): 40 to 43 s each on 16 vCPUs (AMD EPYC).", "Of these, the runs added for the analysis of the shells (methods run: r²SCAN) used 11 vCPU-minutes.", "Of these, the runs added for the analysis of the Fermi level (methods run: r²SCAN) used 11 vCPU-minutes.", "A calculation may also rest on runs that weren't added for it."]}}